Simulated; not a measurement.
{"pair": "Li–Tc", "atomic_numbers": [3, 43], "series": ["Short-range repulsion between Li and another atom", "Short-range repulsion between Tc and another atom"], "about": "The energy of two neutral atoms as they're pushed together, over that of the separate atoms in the same method. It sets how an ion scatters and slows in plasma etching, sputtering and implantation. Each value is that of the lowest electronic state found with the nuclei at rest. A real collision can be too fast to stay in that state, and can eject electrons, and in a solid the neighbours change the last few eV.", "method": "All-electron calculations in PySCF, spin-unrestricted, with scalar relativity (spin-free X2C), Gaussian nuclei, density fitting and no spin–orbit coupling. The basis is Dyall's uncontracted all-electron triple-zeta one, to which we added even-tempered diffuse functions, and d and f functions in its gaps. It has no counterpoise correction. Of the functionals, r²SCAN is the main one, and only ωB97M-V has a term for dispersion.", "search": "At each distance r²SCAN searched the spins and the numbers of filled σ, π, δ and φ orbitals, in the like double-zeta basis, with real orbitals and the symmetry C2v. It moved one electron at a time, tried the neighbouring distances' configurations and orbitals, and tried opposite spins on the two atoms. The other methods ranked up to twelve of its configurations within 2 eV of its lowest, in that basis. Its own lowest few and each of theirs were then run in the triple-zeta basis, where each method gives its lowest. They all start from r²SCAN's orbitals, so they can miss a state that it puts higher or lacks, as where Hartree–Fock would part the two spins further, or slide into another of the same symmetry. No solution's stability was tested, so one may be a saddle point, and too high. For each free atom, up to eight within 2 eV were run in every method. A d-block atom was also run from every high-spin filling of its s and d orbitals, and of their hybrids. Under about 100 eV, Hartree–Fock then made a like search of its own for the pair, and gives the lower of its two results. MP2 and CCSD(T) weren't run on that search's states. Since r²SCAN doesn't keep Tc's d⁵s², every method, with MP2 and CCSD(T), was also run under about 15 eV from the free atoms' Hartree–Fock orbitals, with Tc in that state and any spins opposed, and gives its lowest result.", "correlated_methods": "CCSD(T) is unrestricted MP2 in the triple-zeta basis, plus the difference between CCSD(T) and MP2 in the double-zeta one, without its highest empty orbitals. For the pair it's the lowest over the configurations that are lowest in r²SCAN, ωB97M-V or MP2. A run with an amplitude over 0.6 has broken down, and isn't counted, for the pair or for an atom. CCSD(T) also needs the same Hartree–Fock determinant in both bases. So under 100 eV it isn't given where a jump in the difference between their MP2 correlation energies suggests otherwise, as at about 0.2% of points. MP2 and CCSD(T) correlate the outer 36 of the 46 electrons, and are given only at distances where a gap still lies between those and the rest. In MP2 tests of four heavy pairs that freeze shallow shells, that raised the repulsion by up to 4% at 20 to 110 eV, and by up to 16% at a few eV.", "formulas": "ZBL, Kr–C and Molière aren't calculations of this pair. They're the general screened Coulomb formulas that simulators of sputtering and implantation use, with the last two on Firsov's screening length, as in SDTrimSP's manual (Mutzke et al., report IPP 2019-02).", "numerical_checks": "A sample of 89 pairs was searched again, about twice as widely. Atoms with open d shells are the hardest to search, and there is one such atom in 39 of those pairs, and two in 14. Of the sample's 1845 distances, the second search was over 0.05 eV lower at 5 (at worst by 0.08 eV, for Mg–La at 2.2 Å, or 4% of its energy of 2.11 eV), and the first at 4 (at worst by 0.12 eV, for Br–Zr at 2 Å, or 7.1% of its energy of -1.67 eV). At 24 test geometries of 12 pairs, a much finer grid, exact integrals on the same density, and dropping fewer nearly dependent functions each moved r²SCAN's repulsion by at most 0.004 eV, and at most 0.7%.", "lab_check": "This sort of pair hasn't been checked against measurements, which we have only for pairs of noble gases. Pairs of noble gases missed our check against 26 curves of 14 pairs, which were fitted to the scattering of fast beams between 1954 and 1974, and mostly come from one review (Leonas, Sov. Phys. Usp. 15, 266 (1973)). At the middles of those curves, from 0.4 to 78 eV, r²SCAN's closest approach is off by a mean 5.4% (the mark was 5%, the signed mean is +3.7% and the worst 13%), CCSD(T)'s by 5.4% and the ZBL formula's by 9.7%. In its changes between pairs, of a mean 0.61 Å, r²SCAN is off by 21% (the mark was a third), with the right sign in 219 of the 222 over 0.1 Å.", "doubts": ["Some of these results are doubtful; see the notes after them."], "free_atoms_in_r²SCAN": {"Li": {"spin": 1, "highest_filled_level_eV": -3.26}, "Tc": {"spin": 5, "highest_filled_level_eV": -3.62}}, "energies_eV": [{"distance_Å": 0.1, "r²SCAN": 8805.9, "LDA": 8801.7, "PBE0": 8804.5, "ωB97M-V": 8805.4, "Hartree–Fock": 8810.1, "MP2": 8804.9, "CCSD(T)": 8805.9, "ZBL": 9056.3, "Kr–C": 8989.8, "Molière": 8589.7}, {"distance_Å": 0.125, "r²SCAN": 6073.4, "LDA": 6069.6, "PBE0": 6072.3, "ωB97M-V": 6073.0, "Hartree–Fock": 6077.4, "MP2": 6072.4, "CCSD(T)": 6073.2, "ZBL": 6288.1, "Kr–C": 6217.5, "Molière": 5951.6}, {"distance_Å": 0.15, "r²SCAN": 4393.6, "LDA": 4390.2, "PBE0": 4392.6, "ωB97M-V": 4393.2, "Hartree–Fock": 4397.5, "MP2": 4392.5, "CCSD(T)": 4393.2, "ZBL": 4583.0, "Kr–C": 4523.5, "Molière": 4336.8}, {"distance_Å": 0.2, "r²SCAN": 2567.2, "LDA": 2563.7, "PBE0": 2566.5, "ωB97M-V": 2567.0, "Hartree–Fock": 2571.7, "MP2": 2566.4, "CCSD(T)": 2567.1, "ZBL": 2673.6, "Kr–C": 2645.0, "Molière": 2550.5}, {"distance_Å": 0.25, "r²SCAN": 1667.7, "LDA": 1663.5, "PBE0": 1667.0, "ωB97M-V": 1667.7, "Hartree–Fock": 1673.3, "MP2": 1667.4, "CCSD(T)": 1668.2, "ZBL": 1691.8, "Kr–C": 1685.7, "Molière": 1646.6}, {"distance_Å": 0.3, "r²SCAN": 1142.8, "LDA": 1138.6, "PBE0": 1142.4, "ωB97M-V": 1142.9, "Hartree–Fock": 1148.9, "MP2": 1142.9, "CCSD(T)": 1143.7, "ZBL": 1130.1, "Kr–C": 1136.0, "Molière": 1133.0}, {"distance_Å": 0.35, "r²SCAN": 798.0, "LDA": 794.5, "PBE0": 797.6, "ωB97M-V": 798.0, "Hartree–Fock": 803.4, "MP2": 798.0, "CCSD(T)": 798.6, "ZBL": 785.5, "Kr–C": 796.2, "Molière": 816.0}, {"distance_Å": 0.4, "r²SCAN": 565.4, "LDA": 562.2, "PBE0": 565.0, "ωB97M-V": 565.0, "Hartree–Fock": 569.7, "MP2": 565.1, "CCSD(T)": 565.3, "ZBL": 563.2, "Kr–C": 574.7, "Molière": 607.7}, {"distance_Å": 0.45, "r²SCAN": 407.4, "LDA": 404.4, "PBE0": 407.0, "ωB97M-V": 406.9, "Hartree–Fock": 411.3, "MP2": 406.9, "CCSD(T)": 407.1, "ZBL": 414.0, "Kr–C": 424.5, "Molière": 464.1}, {"distance_Å": 0.5, "r²SCAN": 299.1, "LDA": 296.3, "PBE0": 298.7, "ωB97M-V": 298.7, "Hartree–Fock": 302.8, "MP2": 298.7, "CCSD(T)": 298.9, "ZBL": 310.7, "Kr–C": 319.5, "Molière": 361.1}, {"distance_Å": 0.6, "r²SCAN": 170.4, "LDA": 167.7, "PBE0": 170.0, "ωB97M-V": 170.0, "Hartree–Fock": 173.9, "MP2": 170.0, "CCSD(T)": 170.3, "ZBL": 183.9, "Kr–C": 189.5, "Molière": 227.8}, {"distance_Å": 0.7, "r²SCAN": 102.7, "LDA": 100.0, "PBE0": 102.3, "ωB97M-V": 102.3, "Hartree–Fock": 106.3, "MP2": 102.5, "CCSD(T)": 102.8, "ZBL": 114.6, "Kr–C": 118.0, "Molière": 149.0}, {"distance_Å": 0.8, "r²SCAN": 63.55, "LDA": 60.95, "PBE0": 63.15, "ωB97M-V": 63.17, "Hartree–Fock": 67.16, "MP2": 63.49, "CCSD(T)": 63.74, "ZBL": 74.16, "Kr–C": 76.24, "Molière": 99.98}, {"distance_Å": 0.9, "r²SCAN": 39.54, "LDA": 37.06, "PBE0": 39.12, "ωB97M-V": 39.09, "Hartree–Fock": 42.98, "MP2": 39.48, "CCSD(T)": 39.7, "ZBL": 49.43, "Kr–C": 50.75, "Molière": 68.26}, {"distance_Å": 1.0, "r²SCAN": 24.59, "LDA": 22.26, "PBE0": 24.18, "ωB97M-V": 24.09, "Hartree–Fock": 27.87, "MP2": 24.54, "CCSD(T)": 24.71, "ZBL": 33.73, "Kr–C": 34.58, "Molière": 47.23}, {"distance_Å": 1.1, "r²SCAN": 15.38, "LDA": 13.21, "PBE0": 15.01, "ωB97M-V": 14.87, "Hartree–Fock": 18.56, "MP2": 15.38, "CCSD(T)": 15.49, "ZBL": 23.46, "Kr–C": 24.01, "Molière": 33.02}, {"distance_Å": 1.2, "r²SCAN": 9.807, "LDA": 7.783, "PBE0": 9.484, "ωB97M-V": 9.299, "Hartree–Fock": 12.91, "MP2": 9.887, "CCSD(T)": 9.923, "ZBL": 16.59, "Kr–C": 16.92, "Molière": 23.28}, {"distance_Å": 1.3, "r²SCAN": 6.466, "LDA": 4.602, "PBE0": 6.198, "ωB97M-V": 5.988, "Hartree–Fock": 9.468, "MP2": 6.65, "CCSD(T)": 6.601, "ZBL": 11.91, "Kr–C": 12.07, "Molière": 16.53}, {"distance_Å": 1.4, "r²SCAN": 4.307, "LDA": 2.777, "PBE0": 4.231, "ωB97M-V": 4.029, "Hartree–Fock": 7.17, "MP2": 4.6, "CCSD(T)": 4.639, "ZBL": 8.657, "Kr–C": 8.694, "Molière": 11.81}, {"distance_Å": 1.5, "r²SCAN": 2.732, "LDA": 1.656, "PBE0": 2.721, "ωB97M-V": 2.826, "Hartree–Fock": 5.408, "MP2": 3.037, "CCSD(T)": 3.263, "ZBL": 6.369, "Kr–C": 6.313, "Molière": 8.479}, {"distance_Å": 1.6, "r²SCAN": 1.714, "LDA": 0.706, "PBE0": 1.713, "ωB97M-V": 1.929, "Hartree–Fock": 4.12, "MP2": 2.029, "CCSD(T)": 2.238, "ZBL": 4.738, "Kr–C": 4.614, "Molière": 6.115}, {"distance_Å": 1.8, "r²SCAN": 0.606, "LDA": -0.304, "PBE0": 0.592, "ωB97M-V": 0.552, "Hartree–Fock": 2.47, "MP2": 1.052, "CCSD(T)": 0.803, "ZBL": 2.702, "Kr–C": 2.503, "Molière": 3.217}, {"distance_Å": 2.0, "r²SCAN": -0.39, "LDA": -1.097, "PBE0": -0.387, "ωB97M-V": -0.386, "Hartree–Fock": 1.498, "MP2": 0.188, "CCSD(T)": -0.102, "ZBL": 1.597, "Kr–C": 1.38, "Molière": 1.713}, {"distance_Å": 2.2, "r²SCAN": -0.913, "LDA": -1.555, "PBE0": -0.91, "ωB97M-V": -0.893, "Hartree–Fock": 0.91, "MP2": -0.255, "CCSD(T)": -0.541, "ZBL": 0.973, "Kr–C": 0.77, "Molière": 0.922}], "closest_approach": {"about": "The turning point of a head-on collision with that energy in the centre-of-mass frame, by interpolating each method's energies.", "values": [{"energy_eV": 1, "distance_Å": {"r²SCAN": 1.722, "LDA": 1.564, "PBE0": 1.72, "ωB97M-V": 1.726, "Hartree–Fock": 2.162, "MP2": 1.811, "CCSD(T)": 1.766, "ZBL": 2.189, "Kr–C": 2.11, "Molière": 2.174}, "formulas'_errors_in_%_of_r²SCAN's_distance": {"ZBL": 27.1, "Kr–C": 22.5, "Molière": 26.2}, "of_the_methods_but_Hartree–Fock": {"spread_in_%_of_r²SCAN's_distance": 14.3, "against_ZBL": "all stop the atoms closer together"}}, {"energy_eV": 3, "distance_Å": {"r²SCAN": 1.48, "LDA": 1.385, "PBE0": 1.478, "ωB97M-V": 1.483, "Hartree–Fock": 1.723, "MP2": 1.503, "CCSD(T)": 1.523, "ZBL": 1.762, "Kr–C": 1.74, "Molière": 1.822}, "formulas'_errors_in_%_of_r²SCAN's_distance": {"ZBL": 19.1, "Kr–C": 17.6, "Molière": 23.1}, "of_the_methods_but_Hartree–Fock": {"spread_in_%_of_r²SCAN's_distance": 9.4, "against_ZBL": "all stop the atoms closer together"}}, {"energy_eV": 10, "distance_Å": {"r²SCAN": 1.195, "LDA": 1.153, "PBE0": 1.188, "ωB97M-V": 1.184, "Hartree–Fock": 1.281, "MP2": 1.197, "CCSD(T)": 1.198, "ZBL": 1.354, "Kr–C": 1.357, "Molière": 1.45}, "formulas'_errors_in_%_of_r²SCAN's_distance": {"ZBL": 13.3, "Kr–C": 13.5, "Molière": 21.3}, "of_the_methods_but_Hartree–Fock": {"spread_in_%_of_r²SCAN's_distance": 3.8, "against_ZBL": "all stop the atoms closer together"}}, {"energy_eV": 30, "distance_Å": {"r²SCAN": 0.958, "LDA": 0.942, "PBE0": 0.955, "ωB97M-V": 0.955, "Hartree–Fock": 0.983, "MP2": 0.958, "CCSD(T)": 0.959, "ZBL": 1.032, "Kr–C": 1.038, "Molière": 1.127}, "formulas'_errors_in_%_of_r²SCAN's_distance": {"ZBL": 7.7, "Kr–C": 8.4, "Molière": 17.7}, "of_the_methods_but_Hartree–Fock": {"spread_in_%_of_r²SCAN's_distance": 1.8, "against_ZBL": "all stop the atoms closer together"}}, {"energy_eV": 100, "distance_Å": {"r²SCAN": 0.705, "LDA": 0.7, "PBE0": 0.705, "ωB97M-V": 0.705, "Hartree–Fock": 0.713, "MP2": 0.705, "CCSD(T)": 0.706, "ZBL": 0.73, "Kr–C": 0.737, "Molière": 0.8}, "formulas'_errors_in_%_of_r²SCAN's_distance": {"ZBL": 3.6, "Kr–C": 4.5, "Molière": 13.4}, "of_the_methods_but_Hartree–Fock": {"spread_in_%_of_r²SCAN's_distance": 0.8, "against_ZBL": "all stop the atoms closer together"}}, {"energy_eV": 300, "distance_Å": {"r²SCAN": 0.4995, "LDA": 0.498, "PBE0": 0.4993, "ωB97M-V": 0.4993, "Hartree–Fock": 0.502, "MP2": 0.4993, "CCSD(T)": 0.4994, "ZBL": 0.506, "Kr–C": 0.512, "Molière": 0.539}, "formulas'_errors_in_%_of_r²SCAN's_distance": {"ZBL": 1.4, "Kr–C": 2.4, "Molière": 7.9}, "of_the_methods_but_Hartree–Fock": {"spread_in_%_of_r²SCAN's_distance": 0.3, "against_ZBL": "all stop the atoms closer together"}}, {"energy_eV": 1000, "distance_Å": {"r²SCAN": 0.3183, "LDA": 0.3178, "PBE0": 0.3183, "ωB97M-V": 0.3183, "Hartree–Fock": 0.3192, "MP2": 0.3183, "CCSD(T)": 0.3184, "ZBL": 0.3163, "Kr–C": 0.3174, "Molière": 0.3183}, "formulas'_errors_in_%_of_r²SCAN's_distance": {"ZBL": -0.6, "Kr–C": -0.3, "Molière": 0.0}, "of_the_methods_but_Hartree–Fock": {"spread_in_%_of_r²SCAN's_distance": 0.2, "against_ZBL": "all stop the atoms farther apart"}}, {"energy_eV": 3000, "distance_Å": {"r²SCAN": 0.1842, "LDA": 0.1841, "PBE0": 0.1842, "ωB97M-V": 0.1842, "Hartree–Fock": 0.1844, "MP2": 0.1842, "CCSD(T)": 0.1842, "ZBL": 0.1885, "Kr–C": 0.1873, "Molière": 0.1836}, "formulas'_errors_in_%_of_r²SCAN's_distance": {"ZBL": 2.3, "Kr–C": 1.7, "Molière": -0.4}, "of_the_methods_but_Hartree–Fock": {"spread_in_%_of_r²SCAN's_distance": 0.1, "against_ZBL": "all stop the atoms closer together"}}]}, "momentum_transfer_cross_section": {"about": "The classical scattering integral of 1 − cos θ over the impact area, at that energy in the centre-of-mass frame, by our own quadrature. A calculated curve counts only where it's positive, so the pair's attraction is left out. The nuclear stopping is the energy that the moving atom loses to one at rest, integrated over the impact area, and so is that area times half its loss in a head-on collision. It's for the elements' mean masses, and leaves out electronic stopping.", "values": [{"energy_eV": 100, "area_Å²": {"r²SCAN": 1.92, "LDA": 1.89, "PBE0": 1.92, "ωB97M-V": 1.92, "MP2": 1.92, "CCSD(T)": 1.92, "ZBL": 2.11, "Kr–C": 2.14, "Molière": 2.54}, "formulas'_errors_in_%_of_r²SCAN's_area": {"ZBL": 9.4, "Kr–C": 11.3, "Molière": 32.1}, "nuclear_stopping": {"Li on Tc": {"energy_in_the_laboratory_eV": 107, "eV_Å²": {"r²SCAN": 25.5, "ZBL": 27.9}}, "Tc on Li": {"energy_in_the_laboratory_eV": 1511, "eV_Å²": {"r²SCAN": 359.0, "ZBL": 393.0}}}}, {"energy_eV": 300, "area_Å²": {"r²SCAN": 1.01, "LDA": 1.01, "PBE0": 1.01, "ωB97M-V": 1.01, "MP2": 1.01, "CCSD(T)": 1.01, "ZBL": 1.06, "Kr–C": 1.08, "Molière": 1.24}, "formulas'_errors_in_%_of_r²SCAN's_area": {"ZBL": 4.4, "Kr–C": 6.6, "Molière": 22.6}, "nuclear_stopping": {"Li on Tc": {"energy_in_the_laboratory_eV": 321, "eV_Å²": {"r²SCAN": 40.3, "ZBL": 42.0}}, "Tc on Li": {"energy_in_the_laboratory_eV": 4532, "eV_Å²": {"r²SCAN": 568.0, "ZBL": 593.0}}}}, {"energy_eV": 1000, "area_Å²": {"r²SCAN": 0.443, "LDA": 0.441, "PBE0": 0.443, "ωB97M-V": 0.443, "MP2": 0.443, "CCSD(T)": 0.443, "ZBL": 0.441, "Kr–C": 0.448, "Molière": 0.473}, "formulas'_errors_in_%_of_r²SCAN's_area": {"ZBL": -0.3, "Kr–C": 1.2, "Molière": 6.8}, "nuclear_stopping": {"Li on Tc": {"energy_in_the_laboratory_eV": 1071, "eV_Å²": {"r²SCAN": 58.6, "ZBL": 58.4}}, "Tc on Li": {"energy_in_the_laboratory_eV": 15108, "eV_Å²": {"r²SCAN": 827.0, "ZBL": 824.0}}}}, {"energy_eV": 3000, "area_Å²": {"r²SCAN": 0.17, "LDA": 0.169, "PBE0": 0.17, "ωB97M-V": 0.17, "MP2": 0.17, "CCSD(T)": 0.17, "ZBL": 0.172, "Kr–C": 0.172, "Molière": 0.169}, "formulas'_errors_in_%_of_r²SCAN's_area": {"ZBL": 1.4, "Kr–C": 1.2, "Molière": -0.3}, "nuclear_stopping": {"Li on Tc": {"energy_in_the_laboratory_eV": 3213, "eV_Å²": {"r²SCAN": 67.4, "ZBL": 68.3}}, "Tc on Li": {"energy_in_the_laboratory_eV": 45323, "eV_Å²": {"r²SCAN": 951.0, "ZBL": 964.0}}}}]}, "electronic_states": {"about": "In r²SCAN. The screening is the energy as a share of the bare nuclei's repulsion. The spin is the excess of electrons with one spin over those with the other, or 2S. Where S² is well over S(S + 1), the determinant mixes several spin states, and its spin needn't be the true ground state's. Other methods' spins are given where their lowest configuration's differs. A dipole is positive if the second atom's end is. The next configuration's energy is over the lowest's, and is given only where one that was run lies within 1 eV. It has to differ in its numbers of σ, π, δ or φ electrons, or of doubly filled orbitals.", "values": [{"distance_Å": 0.1, "screening": 0.474, "electrons": "19 σ, 20 π, 7 δ", "spin": 2, "S²": 2.0, "highest_filled_level_eV": -4.49, "dipole_D": 0.71, "spin_in_other_methods": {"LDA": 0, "ωB97M-V": 0, "MP2": 0}, "next_configuration_eV": 0.26, "starts_tried": 15}, {"distance_Å": 0.125, "screening": 0.409, "electrons": "19 σ, 20 π, 7 δ", "spin": 2, "S²": 2.0, "highest_filled_level_eV": -4.55, "dipole_D": 0.72, "spin_in_other_methods": {"LDA": 0, "ωB97M-V": 0, "MP2": 0}, "next_configuration_eV": 0.19, "starts_tried": 15}, {"distance_Å": 0.15, "screening": 0.355, "electrons": "19 σ, 20 π, 7 δ", "spin": 2, "S²": 2.0, "highest_filled_level_eV": -4.6, "dipole_D": 0.72, "spin_in_other_methods": {"LDA": 0, "MP2": 0}, "next_configuration_eV": 0.42, "starts_tried": 15}, {"distance_Å": 0.2, "screening": 0.276, "electrons": "19 σ, 20 π, 7 δ", "spin": 2, "S²": 2.0, "highest_filled_level_eV": -4.68, "dipole_D": 0.74, "spin_in_other_methods": {"MP2": 0}, "next_configuration_eV": 0.47, "starts_tried": 15}, {"distance_Å": 0.25, "screening": 0.224, "electrons": "19 σ, 20 π, 7 δ", "spin": 2, "S²": 2.0, "highest_filled_level_eV": -4.72, "dipole_D": 0.82, "next_configuration_eV": 0.83, "starts_tried": 14}, {"distance_Å": 0.3, "screening": 0.185, "electrons": "19 σ, 20 π, 7 δ", "spin": 2, "S²": 2.0, "highest_filled_level_eV": -4.45, "dipole_D": 0.93, "starts_tried": 16}, {"distance_Å": 0.35, "screening": 0.15, "electrons": "19 σ, 20 π, 7 δ", "spin": 2, "S²": 2.0, "highest_filled_level_eV": -3.81, "dipole_D": 1.02, "next_configuration_eV": 0.61, "starts_tried": 19}, {"distance_Å": 0.4, "screening": 0.122, "electrons": "19 σ, 20 π, 7 δ", "spin": 2, "S²": 2.0, "highest_filled_level_eV": -3.4, "dipole_D": 1.09, "next_configuration_eV": 0.05, "starts_tried": 16}, {"distance_Å": 0.45, "screening": 0.0987, "electrons": "20 σ, 20 π, 6 δ", "spin": 2, "S²": 2.01, "highest_filled_level_eV": -5.01, "dipole_D": 1.92, "next_configuration_eV": 0.4, "starts_tried": 16}, {"distance_Å": 0.5, "screening": 0.0805, "electrons": "20 σ, 20 π, 6 δ", "spin": 2, "S²": 2.02, "highest_filled_level_eV": -5.12, "dipole_D": 2.19, "next_configuration_eV": 0.8, "starts_tried": 14}, {"distance_Å": 0.6, "screening": 0.055, "electrons": "20 σ, 20 π, 6 δ", "spin": 2, "S²": 2.02, "highest_filled_level_eV": -5.3, "dipole_D": 2.62, "next_configuration_eV": 0.97, "starts_tried": 14}, {"distance_Å": 0.7, "screening": 0.0387, "electrons": "20 σ, 20 π, 6 δ", "spin": 2, "S²": 2.02, "highest_filled_level_eV": -5.28, "dipole_D": 2.82, "next_configuration_eV": 0.95, "starts_tried": 14}, {"distance_Å": 0.8, "screening": 0.0274, "electrons": "20 σ, 20 π, 6 δ", "spin": 2, "S²": 2.02, "highest_filled_level_eV": -5.11, "dipole_D": 2.81, "next_configuration_eV": 0.95, "starts_tried": 14}, {"distance_Å": 0.9, "screening": 0.0192, "electrons": "20 σ, 20 π, 6 δ", "spin": 2, "S²": 2.03, "highest_filled_level_eV": -4.87, "dipole_D": 2.63, "next_configuration_eV": 0.95, "starts_tried": 17}, {"distance_Å": 1.0, "screening": 0.0132, "electrons": "20 σ, 20 π, 6 δ", "spin": 2, "S²": 2.04, "highest_filled_level_eV": -4.62, "dipole_D": 2.36, "next_configuration_eV": 0.96, "starts_tried": 17}, {"distance_Å": 1.1, "screening": 0.00911, "electrons": "20 σ, 20 π, 6 δ", "spin": 2, "S²": 2.06, "highest_filled_level_eV": -4.39, "dipole_D": 2.04, "next_configuration_eV": 0.98, "starts_tried": 17}, {"distance_Å": 1.2, "screening": 0.00634, "electrons": "20 σ, 20 π, 6 δ", "spin": 2, "S²": 2.1, "highest_filled_level_eV": -4.18, "dipole_D": 1.67, "next_configuration_eV": 0.85, "starts_tried": 18}, {"distance_Å": 1.3, "screening": 0.00453, "electrons": "20 σ, 20 π, 6 δ", "spin": 2, "S²": 2.23, "highest_filled_level_eV": -4.03, "dipole_D": 1.14, "next_configuration_eV": 0.3, "starts_tried": 21}, {"distance_Å": 1.4, "screening": 0.00325, "electrons": "20 σ, 20 π, 6 δ", "spin": 4, "S²": 6.01, "highest_filled_level_eV": -3.69, "dipole_D": -2.61, "spin_in_other_methods": {"LDA": 2, "PBE0": 2, "ωB97M-V": 2, "CCSD(T)": 2}, "next_configuration_eV": 0.12, "starts_tried": 19}, {"distance_Å": 1.5, "screening": 0.00221, "electrons": "20 σ, 20 π, 6 δ", "spin": 4, "S²": 6.01, "highest_filled_level_eV": -3.95, "dipole_D": -2.33, "spin_in_other_methods": {"ωB97M-V": 2}, "next_configuration_eV": 0.4, "starts_tried": 20}, {"distance_Å": 1.6, "screening": 0.00148, "electrons": "20 σ, 20 π, 6 δ", "spin": 4, "S²": 6.01, "highest_filled_level_eV": -3.71, "dipole_D": -2.17, "next_configuration_eV": 0.53, "starts_tried": 18}, {"distance_Å": 1.8, "screening": 0.000588, "electrons": "21 σ, 19 π, 6 δ", "spin": 4, "S²": 6.1, "highest_filled_level_eV": -3.86, "dipole_D": -2.22, "next_configuration_eV": 0.01, "starts_tried": 20}, {"distance_Å": 2.0, "screening": -0.00042, "electrons": "21 σ, 19 π, 6 δ", "spin": 4, "S²": 6.11, "highest_filled_level_eV": -3.72, "dipole_D": -2.5, "next_configuration_eV": 0.36, "starts_tried": 20}, {"distance_Å": 2.2, "screening": -0.00108, "electrons": "21 σ, 19 π, 6 δ", "spin": 4, "S²": 6.16, "highest_filled_level_eV": -3.3, "dipole_D": -2.65, "next_configuration_eV": 0.25, "starts_tried": 20}]}, "convergence_with_the_basis": [{"distance_Å": 0.2, "r²SCAN_eV": {"double_zeta": 2574.2, "triple_zeta": 2567.2, "quadruple_zeta": 2565.9}, "triple_over_quadruple_in_%": 0.1}, {"distance_Å": 0.5, "r²SCAN_eV": {"double_zeta": 299.7, "triple_zeta": 299.1, "quadruple_zeta": 299.0}, "triple_over_quadruple_in_%": 0.0}, {"distance_Å": 1.0, "r²SCAN_eV": {"double_zeta": 24.77, "triple_zeta": 24.59, "quadruple_zeta": 24.56}, "triple_over_quadruple_in_%": 0.1}, {"distance_Å": 1.5, "r²SCAN_eV": {"double_zeta": 2.788, "triple_zeta": 2.732, "quadruple_zeta": 2.721}, "triple_over_quadruple_in_%": 0.4}], "against_VASP": {"about": "How close VASP's PAW files can come. These are other runs than those above: r²SCAN without spin and with Fermi smearing of 0.3 eV, for the pair and its atoms, so that both codes treat spin and occupations alike. The values are free energies. VASP had its PBE-made files, a cubic box of 11 Å and the stated cutoff. Its error is against PySCF with all electrons, and includes those of its frozen cores, its overlapping spheres, its cutoff and its box, and that of PySCF's basis. The box's reached 3.5% in tests with Cs, at 3 eV. VASP's error is given as a percentage only where the all-electron repulsion is over 3 eV. A null is a run that didn't converge or finish, as VASP's may not where its spheres overlap far.", "values": [{"distance_Å": 0.6, "all_electrons_eV": 168.3, "VASP_eV": {"Li and Tc at 400 eV": 33.24, "Li_sv and Tc_pv at 500 eV": 96.38, "Li_AE_GW and Tc_sv_GW at 900 eV": 209.2}, "error_in_%": {"Li and Tc at 400 eV": -80.3, "Li_sv and Tc_pv at 500 eV": -42.7, "Li_AE_GW and Tc_sv_GW at 900 eV": 24.3}}, {"distance_Å": 0.7, "all_electrons_eV": 100.6, "VASP_eV": {"Li and Tc at 400 eV": 17.99, "Li_sv and Tc_pv at 500 eV": 10.81, "Li_AE_GW and Tc_sv_GW at 900 eV": 117.9}, "error_in_%": {"Li and Tc at 400 eV": -82.1, "Li_sv and Tc_pv at 500 eV": -89.3, "Li_AE_GW and Tc_sv_GW at 900 eV": 17.2}}, {"distance_Å": 0.8, "all_electrons_eV": 61.5, "VASP_eV": {"Li and Tc at 400 eV": 9.501, "Li_sv and Tc_pv at 500 eV": -31.78, "Li_AE_GW and Tc_sv_GW at 900 eV": 66.54}, "error_in_%": {"Li and Tc at 400 eV": -84.6, "Li_sv and Tc_pv at 500 eV": -151.7, "Li_AE_GW and Tc_sv_GW at 900 eV": 8.2}}, {"distance_Å": 0.9, "all_electrons_eV": 37.49, "VASP_eV": {"Li and Tc at 400 eV": 5.181, "Li_sv and Tc_pv at 500 eV": -33.91, "Li_AE_GW and Tc_sv_GW at 900 eV": 38.85}, "error_in_%": {"Li and Tc at 400 eV": -86.2, "Li_sv and Tc_pv at 500 eV": -190.5, "Li_AE_GW and Tc_sv_GW at 900 eV": 3.6}}, {"distance_Å": 1.0, "all_electrons_eV": 22.54, "VASP_eV": {"Li and Tc at 400 eV": 3.209, "Li_sv and Tc_pv at 500 eV": -19.43, "Li_AE_GW and Tc_sv_GW at 900 eV": 23.1}, "error_in_%": {"Li and Tc at 400 eV": -85.8, "Li_sv and Tc_pv at 500 eV": -186.2, "Li_AE_GW and Tc_sv_GW at 900 eV": 2.5}}, {"distance_Å": 1.1, "all_electrons_eV": 13.33, "VASP_eV": {"Li and Tc at 400 eV": 2.323, "Li_sv and Tc_pv at 500 eV": -6.588, "Li_AE_GW and Tc_sv_GW at 900 eV": 13.61}, "error_in_%": {"Li and Tc at 400 eV": -82.6, "Li_sv and Tc_pv at 500 eV": -149.4, "Li_AE_GW and Tc_sv_GW at 900 eV": 2.1}}, {"distance_Å": 1.2, "all_electrons_eV": 7.762, "VASP_eV": {"Li and Tc at 400 eV": 1.794, "Li_sv and Tc_pv at 500 eV": 1.233, "Li_AE_GW and Tc_sv_GW at 900 eV": 7.929}, "error_in_%": {"Li and Tc at 400 eV": -76.9, "Li_sv and Tc_pv at 500 eV": -84.1, "Li_AE_GW and Tc_sv_GW at 900 eV": 2.2}}, {"distance_Å": 1.3, "all_electrons_eV": 4.452, "VASP_eV": {"Li and Tc at 400 eV": 1.342, "Li_sv and Tc_pv at 500 eV": 3.227, "Li_AE_GW and Tc_sv_GW at 900 eV": 4.579}, "error_in_%": {"Li and Tc at 400 eV": -69.9, "Li_sv and Tc_pv at 500 eV": -27.5, "Li_AE_GW and Tc_sv_GW at 900 eV": 2.8}}, {"distance_Å": 1.4, "all_electrons_eV": 2.501, "VASP_eV": {"Li and Tc at 400 eV": 0.925, "Li_sv and Tc_pv at 500 eV": 2.326, "Li_AE_GW and Tc_sv_GW at 900 eV": 2.605}}, {"distance_Å": 1.5, "all_electrons_eV": 1.327, "VASP_eV": {"Li and Tc at 400 eV": 0.548, "Li_sv and Tc_pv at 500 eV": 1.4, "Li_AE_GW and Tc_sv_GW at 900 eV": 1.407}}, {"distance_Å": 1.6, "all_electrons_eV": 0.56, "VASP_eV": {"Li and Tc at 400 eV": 0.187, "Li_sv and Tc_pv at 500 eV": 0.639, "Li_AE_GW and Tc_sv_GW at 900 eV": 0.616}}, {"distance_Å": 1.8, "all_electrons_eV": -0.504, "VASP_eV": {"Li and Tc at 400 eV": -0.575, "Li_sv and Tc_pv at 500 eV": -0.48, "Li_AE_GW and Tc_sv_GW at 900 eV": -0.476}}]}, "notes_on_the_results": {"doubts": ["r²SCAN's lowest free Tc atom has a hybrid of s and dz², where Hartree–Fock's and CCSD(T)'s is d⁵s². So their curves end in unlike atoms, and r²SCAN's last few eV are less sure, as are the formulas' errors against them.", "At 2.2 Å a coupled-cluster amplitude is over 0.25, so one determinant describes the pair poorly, and MP2 and CCSD(T) are less sure there."]}, "run_times": ["a free atom's levels in PySCF, in r²SCAN and then Hartree–Fock, to choose its frozen core, 2 runs (1 atoms): 3 to 6 s each on 16 vCPUs (AMD EPYC).", "all-electron runs of a free atom in PySCF: a search of its configurations in r²SCAN, and then LDA, PBE0, ωB97M-V, Hartree–Fock, MP2 and CCSD(T), 2 runs (1 atoms): 7 to 315 s each on 16 vCPUs (AMD EPYC, Intel Xeon).", "all-electron runs of the pair at each distance in PySCF: a search of its configurations in r²SCAN, and then LDA, PBE0, ωB97M-V, Hartree–Fock, MP2 and CCSD(T) (2 atoms): 3,319 s on 32 vCPUs (AMD EPYC).", "a search of the pair's configurations, in all-electron Hartree–Fock in PySCF (2 atoms): 711 s on 16 vCPUs (AMD EPYC).", "all-electron runs of a free atom in PySCF, from each high-spin filling of its s and d orbitals: r²SCAN, LDA, PBE0, ωB97M-V, Hartree–Fock, MP2 and CCSD(T) (1 atoms): 857 s on 16 vCPUs (AMD EPYC).", "all-electron runs of the pair in PySCF, in each method, from its free atoms' Hartree–Fock orbitals (2 atoms): 1,287 s on 16 vCPUs (AMD EPYC).", "all-electron r²SCAN single points without spin in PySCF, of the pair and its atoms (2 atoms): 73 s on 16 vCPUs (Intel Xeon)."]}